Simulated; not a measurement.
{"subject": "a clean grain boundary", "material": "Mo (bcc)", "boundary": "Σ53 (6-41)[11-2] symmetric tilt boundary", "method": "Plane-wave PAW DFT in our DFT code, at 0 K, without vibrations or spin–orbit coupling. The cell is a periodic bicrystal of 114 atoms, with two equivalent boundaries about 13 Å apart. r²SCAN relaxed its atoms (to 0.01 eV/Å, from a shaken start in place of the program's test for saddles) and its third vector, with the other two held at r²SCAN's bulk lattice. The boundary's energy is the bicrystal's excess over the perfect crystal, on the same k-points in the plane. The work of separation is the energy to part one boundary into two faces in the same repeat, so it has no plastic work and no larger reconstruction. The faces are as the cut leaves them, and may keep part of the boundary. r²SCAN relaxed the faces on a coarser mesh, and their energy is on the bicrystal's. The values in PBEsol and RPBE are single points on r²SCAN's structures, scaled evenly to each method's own bulk volume. The bicrystal's mesh has 48 k-points, a Gaussian smearing of 0.15 eV is extrapolated to none, and the smooth cutoff's middle is 450 eV in r²SCAN, 450 eV in PBEsol and 450 eV in RPBE. The search for lower electronic states was on for these energies.", "search": "Potentials only proposed the structures. 1,753 trials, many with annealing, varied the grains' slide and the boundary's number of atoms, in repeats of up to 2 coincidence cells. Most ran on the learned potential NEP89, and the learned potential PET-MAD ranked the best. The first two searches, which were independent, ended on the same energy. r²SCAN relaxed 4 candidates, and this is the lowest that ended soundly, or the simplest within 0.003 J/m² plus 0.7% of it. The cut is the weakest that the potential found among 105 flat and wavy ones, with the two weakest compared in r²SCAN.", "lab_check": "This sort missed its lab check, of clean boundaries in metals. The median of three of our higher-energy boundaries stood for a polycrystal. The energies were measured hot, and ours are at 0 K. Works of separation are unchecked.", "our_tests": "These are of samples from all our crystals. Of 62 boundaries searched again, about three times as long and from other seeds, 4 fell by 3 to 5% in energy and no other by over 1%. In 30, grains 1.7 times as thick changed the energy by 1.3% on average (at most 6.5%), and the excess volume by 0.03 Å (10% of its mean). Relaxing 13 again, with no symmetry and the program's own tolerances and test for saddles, left 12 within 0.5%, while one grain of the other transformed. On six, VASP's r²SCAN was within 3% of our DFT code's in the work of separation, and in the energy within 4%, or 0.003 J/m² for a twin of 0.02.", "geometry": {"relation": "The upper grain is the lower one turned by 180° about the boundary's normal.", "disorientation_deg": 27.5, "lower_grain's_directions": {"x": "[11-2]", "y": "[7 13 10]"}, "r²SCAN_lattice_constants_A": [3.151, 3.151, 3.151], "in_series": ["symmetric tilt about [11-2], at 27.5° (the tilt angle, which is 0° on (1-10))"]}, "boundary_energy_J_m2": {"r²SCAN": 2.188, "PBEsol": 2.154, "RPBE": 1.966}, "work_of_separation_J_m2": {"r²SCAN": 4.4, "PBEsol": 4.66, "RPBE": 3.78}, "agreement": "The methods agree on the sign of the boundary's energy, and span 10% of r²SCAN's value. The methods agree on the sign of the work of separation, and span 20% of r²SCAN's value.", "r²SCAN_form": {"about": "A bond joins atoms within 3.8 Å. An atom is disturbed if its nearest shells, of twelve or more atoms, lie, as a root mean square, over a tenth of the shortest bond from their places in either grain. A hole's radius is the distance from its middle to the nearest nucleus. Counts are for one boundary.", "excess_volume_A3_per_A2": 0.27, "repeat_in_coincidence_cells": 1, "repeat's_area_A2": 72.3, "the_boundary's_plane_is": "no mirror or glide plane", "disturbed_atoms_per_nm2": 33.2, "net_bonds_missing_per_nm2": 8.3, "bonds_cut_in_separation_per_nm2": 55.3, "shortest_distances_A": {"bicrystal": {"Mo–Mo": 2.38}, "bulk": {"Mo–Mo": 2.73}}, "roomiest_hole's_radius_A": {"bicrystal": 2.22, "bulk": 1.76}}, "r²SCAN_sites": {"about": "The 12 most disturbed of the boundary's unlike sites, and then the bulk's.", "columns": ["element", "height_over_the_boundary_A", "in_each_repeat", "bonds", "shortest_bond_A", "mean_bond_A", "voronoi_volume_A3", "bader_charge_e"], "rows": [["Mo", 0.67, 1, 12, 2.38, 2.88, 15.7, -0.18], ["Mo", -0.45, 1, 11, 2.39, 2.77, 15.1, -0.18], ["Mo", 0.73, 1, 12, 2.5, 2.88, 16.2, -0.17], ["Mo", -0.5, 1, 12, 2.51, 2.84, 15.5, -0.18], ["Mo", -0.51, 1, 13, 2.62, 2.93, 16.6, -0.03], ["Mo", 0.79, 1, 14, 2.65, 3.0, 17.2, 0.04], ["Mo", -0.5, 1, 15, 2.66, 3.03, 17.1, 0.08], ["Mo", 1.15, 1, 14, 2.65, 3.05, 17.9, 0.09], ["Mo", -1.55, 1, 13, 2.38, 2.94, 15.7, -0.12], ["Mo", 1.04, 1, 15, 2.65, 3.04, 17.0, 0.1], ["Mo", -0.88, 1, 16, 2.65, 3.15, 18.5, 0.1], ["Mo", -0.76, 1, 15, 2.65, 3.06, 17.6, 0.11], ["Mo", "bulk", null, 14, 2.73, 2.91, 15.6, 0.0]]}, "r²SCAN_other_forms": [{"repeat_in_coincidence_cells": 1, "boundary_energy_J_m2": 2.204, "excess_volume_A3_per_A2": 0.24}, {"repeat_in_coincidence_cells": 1, "boundary_energy_J_m2": 2.23, "excess_volume_A3_per_A2": 0.23}], "r²SCAN_structure": {"about": "The relaxed bicrystal, in Cartesian Å. One boundary lies at z = 12.61, and the other at about 0.", "cell": [[7.718, 0.0, 0.0], [-1.286, 9.364, 0.0], [0.0, 0.0, 25.215]], "atoms": ["Mo 2.32 1.17 0.67", "Mo 4.97 2.09 0.73", "Mo -0.20 2.91 0.79", "Mo 2.27 3.85 1.04", "Mo 4.76 4.75 1.15", "Mo -0.51 5.77 1.68", "Mo 2.09 6.62 1.75", "Mo 4.69 7.51 1.86", "Mo -0.47 8.40 2.06", "Mo 2.22 9.20 2.38", "Mo 6.09 0.73 2.55", "Mo 0.92 1.63 2.84", "Mo 3.53 2.53 3.04", "Mo 6.07 3.41 3.23", "Mo 0.92 4.27 3.44", "Mo 3.48 5.16 3.62", "Mo 6.00 6.06 3.88", "Mo 0.89 6.95 4.10", "Mo 3.47 7.82 4.29", "Mo 6.04 8.71 4.51", "Mo 2.18 0.22 4.74", "Mo 4.76 1.10 4.95", "Mo 7.33 1.98 5.17", "Mo 2.20 2.87 5.39", "Mo 4.77 3.76 5.60", "Mo -0.38 4.64 5.82", "Mo 2.18 5.52 6.03", "Mo 4.75 6.41 6.25", "Mo -0.38 7.30 6.47", "Mo 2.18 8.19 6.70", "Mo 4.76 9.06 6.90", "Mo 0.89 0.57 7.12", "Mo 3.45 1.44 7.33", "Mo 6.03 2.33 7.54", "Mo 0.89 3.22 7.75", "Mo 3.45 4.10 7.96", "Mo 6.04 4.99 8.17", "Mo 0.90 5.88 8.41", "Mo 3.46 6.77 8.60", "Mo 6.09 7.66 8.84", "Mo 0.91 8.55 9.15", "Mo 4.75 0.08 9.32", "Mo 7.32 0.92 9.53", "Mo 2.14 1.78 9.72", "Mo 4.71 2.66 9.88", "Mo -0.40 3.57 10.06", "Mo 2.13 4.49 10.33", "Mo 4.72 5.37 10.46", "Mo -0.28 6.26 10.85", "Mo 2.29 7.11 10.98", "Mo 4.92 7.93 11.06", "Mo -0.38 8.95 11.72", "Mo 3.41 0.46 11.84", "Mo 0.70 2.25 12.10", "Mo 3.30 3.13 12.10", "Mo 5.91 1.35 12.11", "Mo 5.97 4.08 12.15", "Mo 4.12 8.19 13.28", "Mo 1.46 7.27 13.33", "Mo 6.63 6.45 13.40", "Mo 4.16 5.51 13.65", "Mo 1.67 4.61 13.75", "Mo 6.94 3.60 14.28", "Mo 4.34 2.74 14.36", "Mo 1.74 1.85 14.47", "Mo 6.90 0.97 14.66", "Mo 4.21 0.17 14.99", "Mo 0.34 8.63 15.16", "Mo 5.51 7.74 15.45", "Mo 2.90 6.83 15.64", "Mo 0.36 5.95 15.84", "Mo 5.51 5.09 16.05", "Mo 2.95 4.20 16.22", "Mo 0.43 3.30 16.49", "Mo 5.54 2.42 16.71", "Mo 2.96 1.54 16.90", "Mo 0.39 0.65 17.12", "Mo 4.25 9.15 17.34", "Mo 1.67 8.26 17.56", "Mo -0.90 7.38 17.78", "Mo 4.23 6.49 17.99", "Mo 1.67 5.61 18.21", "Mo 6.81 4.72 18.43", "Mo 4.25 3.84 18.63", "Mo 1.68 2.95 18.85", "Mo 6.81 2.07 19.08", "Mo 4.25 1.18 19.30", "Mo 1.68 0.31 19.51", "Mo 5.55 8.79 19.73", "Mo 2.98 7.92 19.94", "Mo 0.40 7.03 20.15", "Mo 5.54 6.15 20.36", "Mo 2.98 5.26 20.57", "Mo 0.39 4.37 20.78", "Mo 5.53 3.48 21.02", "Mo 2.97 2.59 21.21", "Mo 0.34 1.70 21.44", "Mo 5.53 0.81 21.75", "Mo 1.68 9.29 21.93", "Mo -0.89 8.45 22.14", "Mo 4.30 7.59 22.33", "Mo 1.73 6.70 22.49", "Mo 6.83 5.79 22.67", "Mo 4.30 4.87 22.94", "Mo 1.71 4.00 23.07", "Mo 6.71 3.11 23.46", "Mo 4.14 2.26 23.59", "Mo 1.52 1.43 23.66", "Mo 6.81 0.41 24.33", "Mo 3.02 8.91 24.45", "Mo 5.73 7.12 24.71", "Mo 3.13 6.24 24.71", "Mo 0.52 8.01 24.72", "Mo 0.46 5.28 24.76"]}, "run_times": ["search for the boundary's low forms, on the learned potential NEP89 (in LAMMPS) and the learned potential PET-MAD, 2 runs: 439 to 1,304 s each on 16 vCPUs (AMD EPYC).", "r²SCAN relaxation of the bulk, in our DFT code (1 atoms): 12 s on 16 vCPUs (AMD EPYC).", "r²SCAN relaxation of one form of the boundary, with single points of it and of the perfect crystal, in our DFT code, 3 runs (114 to 116 atoms): 979 to 1,616 s each on 16 vCPUs (AMD EPYC).", "r²SCAN relaxation of one form of the boundary, with single points of it and of the perfect crystal, in our DFT code (228 atoms): 1,174 s on 32 vCPUs (AMD EPYC).", "r²SCAN single points of the bicrystal and the perfect crystal, in our DFT code, 3 runs (114 to 116 atoms): 1,811 to 2,007 s each on 32 vCPUs (AMD EPYC).", "search for the weakest cut, on the learned potential PET-MAD (114 atoms): 91 s on 16 vCPUs (AMD EPYC).", "r²SCAN relaxation and single point of the cleaved cell, in our DFT code, 2 runs (114 atoms): 1,728 to 3,141 s each on 32 vCPUs (Intel Xeon).", "PBEsol relaxation of the bulk, in our DFT code (1 atoms): 13 s on 16 vCPUs (AMD EPYC).", "PBEsol single points of the bicrystal and the perfect crystal, in our DFT code, in which at least one calculation stopped for want of memory: 1,090 s on 16 vCPUs (AMD EPYC).", "PBEsol single points of the bicrystal and the perfect crystal, in our DFT code (114 atoms): 982 s on 32 vCPUs (AMD EPYC).", "PBEsol single point of the cleaved cell, in our DFT code (114 atoms): 678 s on 32 vCPUs (AMD EPYC).", "RPBE relaxation of the bulk, in our DFT code (1 atoms): 13 s on 16 vCPUs (AMD EPYC).", "RPBE single points of the bicrystal and the perfect crystal, in our DFT code, in which at least one calculation stopped for want of memory: 1,719 s on 16 vCPUs (Intel Xeon).", "RPBE single points of the bicrystal and the perfect crystal, in our DFT code (114 atoms): 2,338 s on 32 vCPUs (Intel Xeon).", "RPBE single point of the cleaved cell, in our DFT code (114 atoms): 741 s on 32 vCPUs (AMD EPYC)."]}